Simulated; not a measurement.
{"formula": "Co6Ga5Ge", "space_group": "Cmmm", "property": "magnetic moments under pressure", "method": {"name": "r²SCAN, from cells of slightly less and more volume with the shape and atoms relaxed, at 0 K", "program": "dft", "known_error": "In our tests of r²SCAN on three strongly magnetic metals, the net moment's fall with pressure was within 12% of the measured one in two of them, but three times too small in YFe₂, and in 29 crystals whose d ln m/d ln V was 1 or more, another meta-GGA found no magnetic order in half, and typically differed by a factor of two in the rest."}, "notes": ["The remaining notes are on the crystal's structure and ground state.", "r²SCAN puts the magnetic metals Cr, Fe and Co too low in energy beside many of their compounds, so one that has been made can seem unstable, most of all where that element is among its competing phases.", "r²SCAN can give a metal moments that are too large, or that the real one lacks, and can choose the wrong order."], "caution": "The crystal's structure or ground state is in some doubt; see the notes after the results.", "values": {"log_moment_slope_with_log_volume": 1.88, "hydrostatic_bulk_modulus_GPa": 186}, "structure": {"cell": {"a": 4.02, "b": 12.071, "c": 5.783}, "sites": [["Co", "4k", 0, 0, 0.2574], ["Co", "8n", 0, 0.3363, 0.2515], ["Ga", "2b", 0.5, 0, 0], ["Ga", "4i", 0, 0.1667, 0], ["Ga", "4j", 0, 0.1702, 0.5], ["Ge", "2c", 0.5, 0, 0.5]], "relaxed_in": "r²SCAN", "starting_structure": "a calculated one from the Alexandria database"}, "ground_state": {"method": "r²SCAN", "program": "dft", "energy_above_hull_meV_per_atom": 24, "magnetic_order": "antiferromagnetic"}, "notes_on_the_results": {"notes": ["With 2% less and more volume (steps of 0.02 in ln V), and the shape and atoms relaxed, in the same magnetic order, the pressure changes by +3.90 and −3.53 GPa, which is a bulk modulus of 186 GPa. Each 1% of volume changes a by 0.31%, b by 0.32% and c by 0.36%.", "The integral of the spin density's size, which is 0.46 μB per atom, changes by −3.68% when squeezed and by +3.83% when stretched, so d ln m/d ln V is 1.88.", "The remaining notes are on the crystal's structure and ground state.", "In its magnetic order, a distortion strains the crystal by up to 1.7%, which is averaged out in the structure that is given."]}, "run_times": {"this_property": ["r²SCAN relaxation in a fixed cell, 7 runs (24 atoms, 288 k-points, spin-polarised): from 68 s (1 step) to 2.5 min (3 steps) on 16 vCPUs (AMD EPYC), summing to 14 min."]}}